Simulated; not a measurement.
{"formula": "ZnTcF6", "space_group": "P-31c", "property": "magnetic ground state among collinear orders", "method": {"name": "r²SCAN", "program": "dft", "known_error": "On insulators without a U in our tests, it told rightly whether a magnet has a net moment or is an antiferromagnet in 124 of 135, missed measured ordered moments by 0.4 μB on average, and gave an order to 9 of 22 that really have none. Its competing phases and elements may have used any of our builds. Put on one zero, their energies agreed within 0.13 meV per atom in nine of ten, but about one magnetic run in fifty ended in another state."}, "notes": ["The moments are spins alone, and a site's is that within a sphere whose radius is about 0.4 of its atom's shortest bond. That holds only a third to three quarters of a 4d or 5d ion's spin."], "caution": "Some of these results are doubtful; see the notes after them.", "values": {"magnetic_order": "antiferromagnetic", "kind_of_order_is_decided_in_this_method": true, "net_moment_μB_per_formula_unit": 0.0, "site_moments_μB": {"Tc": [1.74, -1.74], "F": [0.06, -0.06]}, "list_of_orders": [{"order": "the ground state's order (spins opposed in all of the Tc–Tc pairs at 4.68 Å and 2/3 at 4.98 Å)", "energy_meV_per_magnetic_atom": -0.7}, {"order": "spins opposed in half of the Tc–Tc pairs at 4.68 Å and 2/3 at 4.98 Å", "energy_meV_per_magnetic_atom": -0.6}, {"order": "spins opposed in none of the Tc–Tc pairs at 4.68 Å and 2/3 at 4.98 Å", "energy_meV_per_magnetic_atom": -0.4}, {"order": "spins opposed in all of the Tc–Tc pairs at 4.68 Å and none at 4.98 Å", "energy_meV_per_magnetic_atom": -0.3}, {"order": "parallel spins", "energy_meV_per_magnetic_atom": 0}]}, "structure": {"cell": {"a": 4.976, "c": 9.358}, "sites": [["Zn", "2c", "1/3", "2/3", 0.25], ["Tc", "2b", 0, 0, 0], ["F", "12i", 0.0215, 0.3272, 0.1215]], "relaxed_in": "r²SCAN", "starting_structure": "a calculated one from the Alexandria database"}, "ground_state": {"method": "r²SCAN", "program": "dft", "energy_above_hull_meV_per_atom": 6}, "notes_on_the_results": {"notes": ["By their coarse meshes of k-points, the list's energies can be several meV off.", "The lowest orders that were compared lie within 1 meV per magnetic atom of each other, so in this method the crystal would order only below about 10 K, if at all, unless other pairs of spins couple more strongly.", "The crystal lies 6 meV per atom above another structure of this formula, one built by analogy with a form of ZnMnF₆, in space group R-3.", "Spins are opposed in all of the Tc–Tc pairs at 4.68 Å and in 2/3 at 4.98 Å. The spins form alternating (102) layers, 3.2 Å apart.", "This is the lowest state found from eight collinear starts. The list's distances and energies, per Tc, are from rougher runs with fewer k-points, on the structure relaxed from parallel spins. With the full k-points, and relaxed only where that promised a gain, this state lies 0.7 meV per Tc below parallel spins. Relaxing this order promised next to no gain, so its structure is the one to which the parallel start relaxed. The list leaves out further states, from −0.2 up.", "Without a U, the gap in r²SCAN of a compound with moments on an open d shell can be several times too narrow."]}}